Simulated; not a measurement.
{"series": "Core levels after a step on hydroxylated monoclinic HfO₂(-111), with 2.3 terminal OH and 2.3 bridging OH per nm²: first a precursor of Hf binds at O–H and loses NMe₂ as HNMe₂; then the grafted group loses NMe₂ as HNMe₂ to another O–H; and in this step H₂O replaces the grafted group's NMe₂ with OH, releasing HNMe₂", "what_changes": "the rest of the precursor", "about": "These values are gathered from the members' own records, and the series may have further members that aren't given here. A pair of members is compared in the methods that have both. The methods disagree on it if two put it in opposite orders, each by more than any stated margin, and it's otherwise too close to tell if one is within that margin. Signs are counted likewise. A percentage is null where the mean size is within the margin. Agreement between methods doesn't show that they're right.", "quantities": [{"quantity": "Hf 4f7/2 binding energy from the clean face's vacuum level, in eV", "methods_and_checks": ["Plane-wave PAW DFT in VASP 6.6.1, as the difference of total energies with and without a core hole, corrected on a surface for the hole's periodic images. Each functional takes the same structure, which r²SCAN+rVV10 in our DFT code relaxed, mostly from a learned potential's proposal. Each element's binding energies are tied to one measured line, so the functionals' agreement on their size shows little, and it's their changes between members that test them. The runs have a frozen core, and on our test molecules r²SCAN's 2p shifts of Al, Si, P and S were on average 6 to 7% larger than all-electron PySCF's, by up to 0.6 eV, and some metals' were off by as large a share or more. A small shift whose initial- and final-state parts nearly cancel can be off by a larger one. A member with unlike atoms of an element gives the sort that its note names. Unless the quantity names an element, that atom can be of another element from one member to the next, as the one that binds comes first. Outside metals each face has its own zero, its vacuum level, so a change of binding energy between faces includes that of their potentials, and spectra wouldn't show it as it stands. Members can differ in their site and coverage, and their own records have the known errors."], "members": [{"member": "Hf(NMe₂)₄", "note": "4f7/2 of Hf in C2H7HfNO, bonded to O and N, and to 3 O of the surface; its sort is unchecked against measurements", "r²SCAN": 20.95, "HSE06": 20.94, "PBEsol": 20.63}, {"member": "HfCp(NMe₂)₃", "note": "4f7/2 of Hf in C5H6HfO, bonded to O and 5 C, and to 3 O of the surface; its sort is unchecked against measurements", "r²SCAN": 21.16, "HSE06": 21.1, "PBEsol": 20.85}], "agreement": {"margin": 0.1, "all methods": {"on_each_member's_sign": {"agree": 2, "disagree": 0}, "on_each_pair's_order": {"agree": 1, "disagree": 0}}, "HSE06 against r²SCAN": {"on_each_member's_sign": {"agree": 2, "disagree": 0}, "on_each_pair's_order": {"agree": 1, "disagree": 0}, "mean_difference": -0.035, "mean_absolute_difference_as_percent_of_the_mean_size": 0.2, "mean_absolute_difference_in_changes_between_members_as_percent_of_their_mean_size": 23.8}, "PBEsol against r²SCAN": {"on_each_member's_sign": {"agree": 2, "disagree": 0}, "on_each_pair's_order": {"agree": 1, "disagree": 0}, "mean_difference": -0.315, "mean_absolute_difference_as_percent_of_the_mean_size": 1.5, "mean_absolute_difference_in_changes_between_members_as_percent_of_their_mean_size": 4.8}}}, {"quantity": "O 1s binding energy from the clean face's vacuum level, in eV", "methods_and_checks": ["Plane-wave PAW DFT in VASP 6.6.1, as the difference of total energies with and without a core hole, corrected on a surface for the hole's periodic images. Each functional takes the same structure, which r²SCAN+rVV10 in our DFT code relaxed, mostly from a learned potential's proposal. Each element's binding energies are tied to one measured line, so the functionals' agreement on their size shows little, and it's their changes between members that test them. The runs have a frozen core, and on our test molecules r²SCAN's 2p shifts of Al, Si, P and S were on average 6 to 7% larger than all-electron PySCF's, by up to 0.6 eV, and some metals' were off by as large a share or more. A small shift whose initial- and final-state parts nearly cancel can be off by a larger one. A member with unlike atoms of an element gives the sort that its note names. Unless the quantity names an element, that atom can be of another element from one member to the next, as the one that binds comes first. Outside metals each face has its own zero, its vacuum level, so a change of binding energy between faces includes that of their potentials, and spectra wouldn't show it as it stands. Members can differ in their site and coverage, and their own records have the known errors."], "members": [{"member": "Hf(NMe₂)₄", "note": "1s of O in C2H7HfNO, bonded to H and Hf; its sort is unchecked against measurements", "r²SCAN": 536.63, "HSE06": 536.61, "PBEsol": 536.65}, {"member": "HfCp(NMe₂)₃", "note": "1s of O in C5H6HfO, bonded to H and Hf, and to Hf of the surface; its sort is unchecked against measurements", "r²SCAN": 536.55, "HSE06": 536.54, "PBEsol": 536.56}], "agreement": {"margin": 0.1, "all methods": {"on_each_member's_sign": {"agree": 2, "disagree": 0}, "on_each_pair's_order": {"agree": 0, "disagree": 0, "too_close_to_tell": 1}}, "HSE06 against r²SCAN": {"on_each_member's_sign": {"agree": 2, "disagree": 0}, "on_each_pair's_order": {"agree": 0, "disagree": 0, "too_close_to_tell": 1}, "mean_difference": -0.015, "mean_absolute_difference_as_percent_of_the_mean_size": 0.0, "mean_absolute_difference_in_changes_between_members_as_percent_of_their_mean_size": null}, "PBEsol against r²SCAN": {"on_each_member's_sign": {"agree": 2, "disagree": 0}, "on_each_pair's_order": {"agree": 0, "disagree": 0, "too_close_to_tell": 1}, "mean_difference": 0.015, "mean_absolute_difference_as_percent_of_the_mean_size": 0.0, "mean_absolute_difference_in_changes_between_members_as_percent_of_their_mean_size": null}}}, {"quantity": "C 1s binding energy from the clean face's vacuum level, in eV", "methods_and_checks": ["Plane-wave PAW DFT in VASP 6.6.1, as the difference of total energies with and without a core hole, corrected on a surface for the hole's periodic images. Each functional takes the same structure, which r²SCAN+rVV10 in our DFT code relaxed, mostly from a learned potential's proposal. Each element's binding energies are tied to one measured line, so the functionals' agreement on their size shows little, and it's their changes between members that test them. The runs have a frozen core, and on our test molecules r²SCAN's 2p shifts of Al, Si, P and S were on average 6 to 7% larger than all-electron PySCF's, by up to 0.6 eV, and some metals' were off by as large a share or more. A small shift whose initial- and final-state parts nearly cancel can be off by a larger one. A member with unlike atoms of an element gives the sort that its note names. Unless the quantity names an element, that atom can be of another element from one member to the next, as the one that binds comes first. Outside metals each face has its own zero, its vacuum level, so a change of binding energy between faces includes that of their potentials, and spectra wouldn't show it as it stands. Members can differ in their site and coverage, and their own records have the known errors."], "members": [{"member": "Hf(NMe₂)₄", "note": "1s of C in C2H7HfNO, bonded to 3 H and N; its sort is unchecked against measurements", "r²SCAN": 290.52, "HSE06": 290.55, "PBEsol": 290.46}, {"member": "HfCp(NMe₂)₃", "note": "1s of C in C5H6HfO, bonded to H, 2 C and Hf; its sort is unchecked against measurements", "r²SCAN": 289.74, "HSE06": 289.85, "PBEsol": 289.77}], "agreement": {"margin": 0.1, "all methods": {"on_each_member's_sign": {"agree": 2, "disagree": 0}, "on_each_pair's_order": {"agree": 1, "disagree": 0}}, "HSE06 against r²SCAN": {"on_each_member's_sign": {"agree": 2, "disagree": 0}, "on_each_pair's_order": {"agree": 1, "disagree": 0}, "mean_difference": 0.07, "mean_absolute_difference_as_percent_of_the_mean_size": 0.0, "mean_absolute_difference_in_changes_between_members_as_percent_of_their_mean_size": 10.3}, "PBEsol against r²SCAN": {"on_each_member's_sign": {"agree": 2, "disagree": 0}, "on_each_pair's_order": {"agree": 1, "disagree": 0}, "mean_difference": -0.015, "mean_absolute_difference_as_percent_of_the_mean_size": 0.0, "mean_absolute_difference_in_changes_between_members_as_percent_of_their_mean_size": 11.5}}}, {"quantity": "shift from the substrate's own line, of a surface atom that the species has changed, in eV", "methods_and_checks": ["Plane-wave PAW DFT in VASP 6.6.1, as the difference of total energies with and without a core hole, corrected on a surface for the hole's periodic images. Each functional takes the same structure, which r²SCAN+rVV10 in our DFT code relaxed, mostly from a learned potential's proposal. Each element's binding energies are tied to one measured line, so the functionals' agreement on their size shows little, and it's their changes between members that test them. The runs have a frozen core, and on our test molecules r²SCAN's 2p shifts of Al, Si, P and S were on average 6 to 7% larger than all-electron PySCF's, by up to 0.6 eV, and some metals' were off by as large a share or more. A small shift whose initial- and final-state parts nearly cancel can be off by a larger one. A member with unlike atoms of an element gives the sort that its note names. Unless the quantity names an element, that atom can be of another element from one member to the next, as the one that binds comes first. Outside metals each face has its own zero, its vacuum level, so a change of binding energy between faces includes that of their potentials, and spectra wouldn't show it as it stands. Members can differ in their site and coverage, and their own records have the known errors."], "members": [{"member": "Hf(NMe₂)₄", "note": "4f7/2 of surface Hf bonded to 6 O, and to N of the species; its sort is unchecked against measurements", "r²SCAN": 0.08, "HSE06": 0.09, "PBEsol": 0.08}, {"member": "HfCp(NMe₂)₃", "note": "4f7/2 of surface Hf bonded to 6 O, and to O of the species; its sort is unchecked against measurements", "r²SCAN": 0.1, "HSE06": 0.11, "PBEsol": 0.08}], "agreement": {"margin": 0.1, "all methods": {"on_each_member's_sign": {"agree": 0, "disagree": 0, "too_close_to_tell": 2}, "on_each_pair's_order": {"agree": 0, "disagree": 0, "too_close_to_tell": 1}}, "HSE06 against r²SCAN": {"on_each_member's_sign": {"agree": 0, "disagree": 0, "too_close_to_tell": 2}, "on_each_pair's_order": {"agree": 0, "disagree": 0, "too_close_to_tell": 1}, "mean_difference": 0.01, "mean_absolute_difference_as_percent_of_the_mean_size": null, "mean_absolute_difference_in_changes_between_members_as_percent_of_their_mean_size": null}, "PBEsol against r²SCAN": {"on_each_member's_sign": {"agree": 0, "disagree": 0, "too_close_to_tell": 2}, "on_each_pair's_order": {"agree": 0, "disagree": 0, "too_close_to_tell": 1}, "mean_difference": -0.01, "mean_absolute_difference_as_percent_of_the_mean_size": null, "mean_absolute_difference_in_changes_between_members_as_percent_of_their_mean_size": null}}}]}